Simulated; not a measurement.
{"formula": "GeH2At2", "space_group": "C2/m", "property": "relaxed structure and formation energy", "method": {"name": "r²SCAN+rVV10", "program": "our DFT code", "known_error": "On layered crystals in our tests, it missed measured formation enthalpies by 0.08 eV per atom and volumes by 1.9% on average."}, "notes": ["The values with spin–orbit coupling rest on a further run, with no atom moved. All the others leave it out. In our tests on six compounds, our DFT code and VASP differed by 0.01 eV per atom on average in the coupling's effect on the formation energy.", "The hull is built from a list of measured and predicted phases of these elements, in the same method. Most of those were relaxed by a learned potential and then loosely by DFT, which in a few left the potential's cell as it was.", "The formation energy leaves out zero-point energy, which matters with so much hydrogen.", "Nearly all the compounds of At from which the hull is built are copies of like elements' compounds, so a missing competing phase is likelier than usual.", "Spin–orbit coupling, left out unless a result names it, is strong in At. In our r²SCAN tests it raised four astatides' formation energies by 0.2 eV per At atom, lowered KAtF₄'s by as much, and narrowed the astatides' gaps by up to 0.9 eV.", "Astatine has no stable isotope, so this crystal is radioactive.", "The gap in r²SCAN+rVV10 is typically 20 to 30% too narrow, by our tests.", "With spin–orbit coupling a gap in r²SCAN+rVV10 is usually too narrow, so it needn't be nearer the real one than the gap without."], "structure": {"cell": {"a": 7.463, "b": 4.308, "c": 9.141, "beta": 89.99}, "sites": [["Ge", "2a", 0, 0, 0], ["H", "4i", 0.0032, 0, 0.4593], ["At", "4i", 0.3334, 0, 0.8012]], "relaxed_in": "r²SCAN+rVV10", "before_relaxation": {"source": "a guess, made by putting other elements into another crystal's structure, with its cell estimated from like compounds, by learned potentials and a fit to DFT's volumes", "space_group": "C2/m", "cell": {"a": 7.589, "b": 4.321, "c": 9.946, "beta": 90.5}, "sites": [["Ge", "2a", 0, 0, 0], ["H", "4i", 0.0326, 0, 0.4735], ["At", "4i", 0.3293, 0, 0.8206]]}}, "values": {"formation_energy_eV_per_atom": -0.078, "energy_above_hull_meV_per_atom": 25, "band_gap_eV": 1.76, "gap_is_direct": false, "least_direct_gap_eV": 2.21, "density_g_per_cm3": 5.59, "volume_Å3_per_atom": 29.39, "magnetic_order": "none", "formation_energy_with_spin_orbit_eV_per_atom": -0.025, "band_gap_with_spin_orbit_eV": 1.28, "least_direct_gap_with_spin_orbit_eV": 1.55, "dimensions_of_bonding": 2, "is_polar": false, "nearest_neighbours_Å": {"H–H": 0.75, "Ge–At": 3.08}, "neighbours": {"Ge": "6 At at 3.08 Å [GeAt₆ octahedron]", "H": "1 H at 0.75 Å", "At": "3 Ge at 3.08 Å"}, "lowest_mixture_of_other_formulas": [{"formula": "GeAt2", "space_group": "P-3m1", "share_of_atoms": 0.6, "formation_energy_eV_per_atom": -0.168, "structure_is_by_analogy": true}, {"formula": "H2", "space_group": "I4/mmm", "share_of_atoms": 0.4, "formation_energy_eV_per_atom": -0.004, "structure_is_from": "the Materials Project"}], "energy_above_that_mixture_meV_per_atom": 25}, "notes_on_the_results": {"notes": ["DFT reaches this structure both by itself and after a learned potential has taken the relaxation's first steps. No distortion of lower symmetry was looked for, except any that an order of spins or orbitals brings, so the crystal may be unstable against one.", "The crystal's structure is within 0.1 Å of space group P-3m1.", "The strongest bonds, judged by their lengths, form layers and separate H₂ groups, and the shortest contact between those is H–At at 3.43 Å.", "The formation energy is relative to diamond Ge, H₂ molecules and solid At₂ (a calculated form, as the solid has never been made).", "No other structure of this formula was found to lie lower.", "No moments survive from a start with parallel spins.", "The band gap is indirect, from a point near k = (0.29, 0.1, −0.47) to Γ. The least direct gap lies at a point near k = (0.06, 0.03, 0). Here k is in the reciprocal axes of the conventional cell."]}, "run_times": {"relaxation_and_ground_state": ["The learned potential PET-MAD, first guess at the structure, which DFT may not use (5 atoms): 18 s on 4 vCPUs (AMD EPYC).", "Our DFT code, r²SCAN+rVV10 single point, 3 runs (5 atoms): from 18 s (50 k-points) to 43 s (50 k-points, spin-polarised) on 4 vCPUs (Intel Xeon), summing to 99 s.", "Our DFT code, r²SCAN+rVV10 relaxation, unconverged, 2 runs (5 atoms): 7.3 min (48 k-points, 40 steps) and 8.7 min (50 k-points, 30 steps) on 4 vCPUs (Intel Xeon).", "Our DFT code, r²SCAN+rVV10 relaxation, 5 runs (5 atoms): from 24 s (50 k-points, 2 steps) to 6.8 min (72 k-points, 29 steps) on 4 vCPUs, summing to 11 min.", "Our DFT code, r²SCAN+rVV10 relaxation (5 atoms, 240 k-points, 21 steps): 67 s on 16 vCPUs (AMD EPYC).", "Our DFT code, r²SCAN+rVV10 single point with band energies, 4 runs (5 atoms, 81 k-points): from 12 s (bands at 11 k-points) to 34 s (bands at 126 k-points) on 4 vCPUs (Intel Xeon), summing to 84 s.", "Our DFT code, r²SCAN+rVV10+SOC single point with band energies (5 atoms, 50 k-points, bands at 14 k-points): 77 s on 4 vCPUs (Intel Xeon).", "Our DFT code, r²SCAN+rVV10+SOC single point with band energies (5 atoms, 50 k-points, with a search for the band edges over many further k-points): 85 s on 16 vCPUs (Intel Xeon).", "Together these used 2.8 vCPU-hours."]}}